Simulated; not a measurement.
{"formula": "GaV4S8", "space_group": "F-43m", "property": "relaxed structure and ground state", "method": {"name": "r²SCAN+D4", "program": "dft", "in_general": "The crystal is relaxed with density functional theory in a plane-wave PAW code, using r²SCAN+D4, with spin. That is r²SCAN, a meta-GGA functional, with the D4 correction for dispersion forces. DFT starts from a learned potential's guess (PET-MAD or PET-OMat) where that lies near the starting structure, and from the starting structure too where the guess goes far. A few collinear magnetic orders are tried wherever a moment survives, and the relaxation keeps the starting symmetry unless such an order lowers it. All this is at 0 K, for perfectly ordered crystals, without zero-point energy, spin–orbit coupling or a Hubbard U. D4 adds an attraction between pairs of atoms, whose strength goes by their elements, their numbers of neighbours and their estimated charges, and a term for triples. For many elements the pairs' strength can change abruptly with the number of neighbours, which put steps of up to 40 meV per atom in the energies of their measured crystals as we scaled the cells. Such steps turned up with Be, Na, Mg, K, Ca, Cr, Mn, Fe, Co, Ni, Rb, Sr, Tc, Ru, Pd, In, Sn, Cs, Ba, Eu, Re, Os, Tl and Pb, though seldom with some of them. Smaller ones, of up to about 7 meV per atom, also turned up with some of the other elements, most often Mo and W.", "caveats": ["The ground state's runs didn't search the filling of the open d or f shell, so a state of lower energy, perhaps with a gap, may have been missed."]}, "notes": ["The V ions lie on a symmetry axis with their d level partly filled, and no run started from a Jahn–Teller distortion that alternates from ion to ion. So r²SCAN+D4 could have missed a gap that needs such a distortion, or an order of the orbitals or charges."], "values": {"volume_Å3_per_atom": 17.33, "density_g_per_cm3": 3.91, "formation_energy_eV_per_atom": -1.163, "band_gap_eV": 0.0, "magnetic_order": "ferromagnetic", "net_spin_moment_μB_per_formula_unit": 5.0, "largest_atomic_spin_moment_μB": 1.15}, "structure": {"cell": {"a": 9.66}, "sites": [["Ga", "4a", 0, 0, 0], ["V", "16e", 0.3938, 0.3938, 0.3938], ["S", "16e", 0.1357, 0.1357, 0.1357], ["S", "16e", 0.629, 0.629, 0.629]], "relaxed_in": "r²SCAN+D4", "starting_structure": "a measured one from the Crystallography Open Database", "before_relaxation": {"space_group": "F-43m", "cell": {"a": 9.661}, "sites": [["Ga", "4a", 0, 0, 0], ["V", "16e", 0.394, 0.394, 0.394], ["S", "16e", 0.1358, 0.1358, 0.1358], ["S", "16e", 0.6293, 0.6293, 0.6293]]}}, "measured": ["Measured at an unlisted temperature: a = 9.661 Å (Pocha et al., Chemistry of Materials 12, 2882, 2000; COD 4002263). The relaxed volume is the same. In the measured cell, the relaxed fractional coordinates put every atom within 0.01 Å of its measured place."], "notes_on_the_results": {"notes": ["Relaxed GaV₄S₈: space group F-43m, 13 atoms in the primitive cell, 17.33 Å³ per atom, 3.91 g/cm³", "Neighbours: Ga has 4 S at 2.27 Å [GaS₄ tetrahedron]. V has 6 S (3 at 2.29 and 3 at 2.53 Å) and 3 V at 2.90 Å [VS₆ octahedron, uneven bonds, angles 76 to 100°]. S1 has 1 Ga at 2.27 Å and 3 V at 2.53 Å. S2 has 3 V at 2.29 Å.", "Formation energy: −1.163 eV per atom, from α-Ga (space group Cmce), bcc V (space group Im-3m) and orthorhombic S₈ (space group Fddd).", "Magnetism: ferromagnetic, with a net moment of 5.00 μB per formula unit (μ₀M = 0.259 T). The moments within atomic spheres, whose radii are about 0.4 of each atom's shortest bond and so grow with it, are V 1.15, S1 −0.04, S2 −0.09 μB.", "This is the lowest state found from six collinear starts. On the structure relaxed from parallel spins, rougher runs with fewer k-points give the states these energies in meV per V, by the share of V–V pairs that are opposed: parallel, 0; none at 2.90 Å, 2/3 at 3.93 Å and 2/3 at 5.94 Å, +15.2; 2/3 at 2.90 Å, none at 3.93 Å and 2/3 at 5.94 Å, +90; 2/3 at 2.90 Å, 2/3 at 3.93 Å and 1/3 at 5.94 Å, +98. With each relaxed and with the full k-points, the best other state lies 13.7 meV per V higher. The list leaves out further states, from +98 up.", "Band gap (r²SCAN+D4): none, so it is a metal. The density of states at the Fermi level, averaged over about 0.1 eV, is 0.20 per eV per atom. Its spin polarisation is 100%, in favour of the minority spin. It is a half-metal: the majority spin has a gap of 1.11 eV, with the Fermi level 0.69 eV above the gap's lower edge."]}, "run_times": {"this_calculation": ["r²SCAN+D4 single point, 5 runs (13 atoms): from 7 s (5×5×5 k-mesh, light settings) to 22 s (432 k-points, spin-polarised) on 4 vCPUs (AMD EPYC), summing to 70 s.", "r²SCAN+D4 single point, 4 runs (26 atoms, spin-polarised): from 9 s (108 k-points, light settings) to 54 s (216 k-points) on 16 vCPUs, summing to 88 s.", "r²SCAN+D4 relaxation, 2 runs (spin-polarised): 23 s (26 atoms, 36 k-points, 5 steps) and 27 s (13 atoms, 6×6×6 k-mesh, 6 steps) on 16 vCPUs.", "r²SCAN+D4 single point (13 atoms, 5×5×5 k-mesh, spin-polarised, light settings): 36 s on 4 vCPUs (AMD EPYC).", "r²SCAN+D4 single point with band energies, 2 runs (13 atoms, 432 k-points, spin-polarised): 24 s (bands at 22 k-points) and 26 s (bands at 45 k-points) on 16 vCPUs (Intel Xeon).", "Together these used 57 vCPU-minutes."]}}